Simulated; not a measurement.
{"formula": "ReTc2Se4", "space_group": "P1", "property": "electric field gradients and quadrupole couplings", "method": {"name": "r²SCAN", "program": "dft", "known_error": "In our tests on 74 crystals, none a known magnet or with a U, 83 quadrupole couplings lay typically 10% from the measured ones, but small ones can be far off, and in four salts with nearly degenerate d orbitals Fe's Mössbauer splittings were mostly 1.6 to 3 times too large."}, "notes": ["The gradients are for atoms at rest. Vzz is the tensor's principal value of largest size. A coupling is the size of eQVzz/h, for the isotope's tabulated quadrupole moment Q (Stone, IAEA, INDC(NDS)-0833, 2021). A site's number counts its element's sites in the structure's order. The gradients are calculated with harder PAW data than usual, which can change the gradients at elements other than Re by about a tenth.", "Spin–orbit coupling is left out, which can move the gradients at and beside Re. In our tests it moved some heavy elements' by next to nothing, and Bi's in Bi₂Se₃ by over half.", "The gradients are those of the magnetic state, whose order, uneven filling of the orbitals or slight distortion can give a site a gradient or an asymmetry that the structure's symmetry forbids. Where it makes a site's atoms differ, the largest is given. An NQR line leaves out the hyperfine field of that order, which would split it."], "caution": "Some of these results are doubtful; see the notes after them.", "structure": {"cell": {"a": 6.68, "b": 6.683, "c": 6.706, "alpha": 93.46, "beta": 93.67, "gamma": 93.69}, "sites": [["Re", "1a", 0, 0, 0], ["Re", "1a", 0.1752, 0.6908, 0.1316], ["Tc", "1a", 0.214, 0.0364, 0.3465], ["Tc", "1a", 0.3075, 0.8657, 0.8231], ["Tc", "1a", 0.3479, 0.2123, 0.038], ["Tc", "1a", 0.5215, 0.9035, 0.17], ["Se", "1a", 0.0287, 0.3273, 0.215], ["Se", "1a", 0.1342, 0.1812, 0.7116], ["Se", "1a", 0.3878, 0.721, 0.4591], ["Se", "1a", 0.4852, 0.5767, 0.9596], ["Se", "1a", 0.5448, 0.2331, 0.3683], ["Se", "1a", 0.6373, 0.0792, 0.8559], ["Se", "1a", 0.8864, 0.824, 0.313], ["Se", "1a", 0.9738, 0.6677, 0.8015]], "relaxed_in": "r²SCAN", "starting_structure": "a guess, made by putting other elements into another crystal's structure, and relaxing or resizing it with learned potentials"}, "values": {"sites": {"Re1": {"Vzz_1e21_V_per_m2": 7.8, "asymmetry": 0.31, "Vzz_axis": "at 90° to its shortest bond (to Se)", "isotope": "187Re", "quadrupole_coupling_size_MHz": 366, "highest_NQR_line_MHz": 108}, "Re2": {"Vzz_1e21_V_per_m2": -5.04, "asymmetry": 0.83, "Vzz_axis": "towards a neighbouring Se", "isotope": "187Re", "quadrupole_coupling_size_MHz": 236, "highest_NQR_line_MHz": 64.2}, "Tc1": {"Vzz_1e21_V_per_m2": 2.78, "asymmetry": 0.98, "isotope": "99Tc", "quadrupole_coupling_size_MHz": 8.69, "highest_NQR_line_MHz": 1.33}, "Tc2": {"Vzz_1e21_V_per_m2": 1.85, "asymmetry": 0.75, "isotope": "99Tc", "quadrupole_coupling_size_MHz": 5.76, "highest_NQR_line_MHz": 0.915}, "Tc3": {"Vzz_1e21_V_per_m2": 4.57, "asymmetry": 0.11, "isotope": "99Tc", "quadrupole_coupling_size_MHz": 14.3, "highest_NQR_line_MHz": 2.37}, "Tc4": {"Vzz_1e21_V_per_m2": 2.37, "asymmetry": 0.46, "isotope": "99Tc", "quadrupole_coupling_size_MHz": 7.39, "highest_NQR_line_MHz": 1.21}, "Se1": {"Vzz_1e21_V_per_m2": 9.53, "asymmetry": 0.68}, "Se2": {"Vzz_1e21_V_per_m2": 7.88, "asymmetry": 0.65}, "Se3": {"Vzz_1e21_V_per_m2": 7.9, "asymmetry": 0.75}, "Se4": {"Vzz_1e21_V_per_m2": 6.46, "asymmetry": 0.98}, "Se5": {"Vzz_1e21_V_per_m2": -1.88, "asymmetry": 0.22}, "Se6": {"Vzz_1e21_V_per_m2": 9.0, "asymmetry": 0.68}, "Se7": {"Vzz_1e21_V_per_m2": -7.48, "asymmetry": 0.88}, "Se8": {"Vzz_1e21_V_per_m2": 1.25, "asymmetry": 0.46}}}, "ground_state": {"method": "r²SCAN", "program": "dft", "energy_above_hull_meV_per_atom": 1, "magnetic_order": "ferromagnetic"}, "notes_on_the_results": {"notes": ["By Löwdin's projections, Re1's d orbitals hold 5.90 electrons, and dxy + dx²−y² − (dxz + dyz)/2 − dz² is +0.02, with z along the axis of Vzz; Re2's d orbitals hold 5.90 electrons, and dxy + dx²−y² − (dxz + dyz)/2 − dz² is +0.03, with z along the axis of Vzz. These counts move charge from anions to cations, so they compare only between sites with like neighbours, and to about 0.03 electron. A positive imbalance makes Vzz more positive, but uneven p orbitals, which aren't counted, often outweigh it.", "At Tc1, Tc2, Tc3, Tc4, Se1, Se2, Se3, Se4, Se5, Se6, Se7 and Se8, a coarser mesh of k-points may change the gradient by up to a quarter, or by 0.04 × 10²¹ V/m² where it is small.", "Where the asymmetry is near 1, Vzz's sign and axis say little.", "The remaining notes are on the crystal's structure and ground state.", "DFT often gives a metal weak moments that the real one lacks, so this one's may not be real.", "The ground state's bands, in r²SCAN, touch or overlap only slightly, and that functional can close a real gap.", "Spin–orbit coupling takes the ground state's density of states at the Fermi level from 0.20 to 0.24 per eV per atom."]}, "run_times": {"this_property": ["r²SCAN single point with electric field gradients (14 atoms, 686 k-points, spin-polarised, 800 eV cutoff): 29 min on 32 vCPUs (Intel Xeon).", "r²SCAN single point with electric field gradients (14 atoms, 336 k-points, spin-polarised, 800 eV cutoff): 9.2 min on 16 vCPUs (AMD EPYC).", "r²SCAN single point (14 atoms, 360 k-points, spin-polarised): 3.1 min on 16 vCPUs (AMD EPYC).", "Together these used 19 vCPU-hours."]}}